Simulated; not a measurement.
{"title": "The resistivity that dilute Ar adds to TiSi2", "method": "Plane-wave PAW DFT in our DFT code, at 570 eV with a Fermi–Dirac smearing of 0.1 eV. In a small cell of 96 sites, r²SCAN relaxed each defect from one or more shaken starts with no symmetry, and the lowest end was searched for lower electronic and magnetic states in each functional but LAK, which is run without spin, and only where r²SCAN finds no moment. A moment that gains under 0.01 eV is dropped. That form, and up to two within 0.2 eV of it, were then relaxed with their symmetry held in a large cell of 192 sites at the crystal's own lattice, which chose between them. The resistivity is that of a lone defect in the infinite metal, to all orders in the large cell's self-consistent potential (on 3×3×3 k-points), and is averaged over its equivalent sites and orientations. One at.% is one defect for each 100 of the crystal's atoms. At the Ti site, a separate search in that small cell began with the guest in holes beside the empty site, or in the place of an unlike neighbour that had moved onto it. A few of its lowest new ends were further starts, and were ranked in the large cell too. One is taken if it's lower by about 0.02 eV or more. At the Ti site, that search had one more start, which was modelled on the lowest form of a wider search of ours, in which learned potentials proposed forms and VASP relaxed them. At the Ti site, a lower form of another sort, with the guest well off that site or a host atom off its own, is given separately, as a pair. Its gain is from the final runs, while the energies of the next lowest ends are the relaxations', so the two can differ. PBEsol, RPBE and LAK take the same structure, scaled to their own volume of the crystal. It's the cold, dilute limit, with no phonons, clusters or Kondo effect, and with no spin–orbit coupling unless that is named.", "our tests": "In our r²SCAN tests on about ten symmetric defects in six good metals, a denser mesh or a smearing of 0.04 eV changed the resistivity by at most 2%, and a cell of half the size by at most 4% (or 5% for one very weak scatterer). On 28 impurities' places, about twice as many fresh starts of the same kinds found nothing lower by more than about 0.01 eV, but other kinds of start often did. The functionals' spread is no bound on the error. Where H, B, C, N, O, F, P, S, Cl or Ar stands for a host atom, it was also searched from farther off that site. That found a lower form or pair at about one site in five, as their records say. Other guests had that search only in a few roomy hosts. About 600 of the searched sites also had a wider search in VASP, which led to a still lower form or pair at about 4% of them, so some of the rest probably have one too.", "lab check": "This method passed its lab check on elemental metals. The main method differed from the measured residual resistivities of 67 solutes and vacancies, in 12 elemental metals, by 30% on average, where our limit for passing is 35%. The 6 vacancies were off by a factor of 1.6 on average (5 too high), and the 12 solutes in cobalt by a factor of 1.6 on average (11 too low). The worst was a magnetic solute, too low by a factor of 4.9 in r²SCAN, but within a quarter in three other functionals. The main method differed from 6 less certain values, among them Ru's only two, by a factor of 2.3 on average. We found no measurement for Rh, Ir or a compound.", "host": {"formula": "TiSi2", "structure": "C54", "space group": "Fddd (70)", "a, b and c in r²SCAN, Å": [4.779, 8.229, 8.523]}, "defects": [{"defect": "Ar bound to a vacancy on the Ti site", "the added resistivity in the dilute limit, in µΩ·cm per at.%, as a mean over directions": {"r²SCAN": 39.8, "PBEsol": 39.4, "RPBE": 39.8, "LAK": 39.4}, "the methods' range, as % of their mean": 1, "that resistivity along each axis, in r²SCAN": {"a": 35.4, "b": 40.8, "c": 43.2}, "that resistivity from the small cell, in r²SCAN": {"relaxed": 39.1, "with the host's atoms left on their sites": 27.2}, "the relaxed defect, in r²SCAN": {"nearest atoms' distances from it, Å (and those of their sites in the perfect crystal)": ["1 Ti at 2.59 (2.57)", "1 Si at 2.63 (2.37)", "1 Si at 2.64 (1.83)", "1 Si at 2.67 (2.28)", "1 Si at 2.79 (2.36)", "1 Si at 2.85 (2.51)", "1 Si at 2.89 (2.81)", "1 Si at 3.17 (3.27)"], "largest move of a host atom, Å": 0.89, "distance from the site's middle, Å": 0.94, "swelling of the crystal at a fixed number of sites, Å³, from the stress": 19.9, "Bader charge, e": -0.2, "host atoms' median Bader charges, e": {"Ti": 1.25, "Si": -0.62}}, "search": {"starts": 2, "of which ended in this form": 2}, "doubts": ["Some of these results are doubtful; see the notes after them."], "notes_on_the_results": {"doubts": ["A host atom has moved 0.89 Å from its site, so the name says only how the defect began, and the method is less reliable for it.", "In r²SCAN it's only metastable, since the same atoms are 0.24 eV lower as a pair: Ar on one of Si's sites, near Si on the Ti site."]}}, {"defect": "Ar on the Si site", "the added resistivity in the dilute limit, in µΩ·cm per at.%, as a mean over directions": {"r²SCAN": 17.7, "PBEsol": 16.6, "RPBE": 17.7, "LAK": 18.3}, "the methods' range, as % of their mean": 10, "that resistivity along each axis, in r²SCAN": {"a": 15.5, "b": 16.9, "c": 20.8}, "that resistivity from the small cell, in r²SCAN": {"relaxed": 18.2, "with the host's atoms left on their sites": 20.5}, "the relaxed defect, in r²SCAN": {"nearest atoms' distances from it, Å (and those of their sites in the perfect crystal)": ["2 Ti at 2.58 (2.57)", "2 Ti at 2.72 (2.70)", "1 Si at 2.80 (2.59)", "2 Si at 2.87 (2.50)", "1 Ti at 2.91 (2.86)", "2 Si at 2.96 (2.84)", "2 Si at 3.18 (3.14)"], "largest move of a host atom, Å": 0.38, "distance from the site's middle, Å": 0.09, "swelling of the crystal at a fixed number of sites, Å³, from the stress": 10.0, "Bader charge, e": -0.25, "host atoms' median Bader charges, e": {"Ti": 1.25, "Si": -0.62}}, "search": {"starts": 2, "of which ended in this form": 2}}], "lower pairs": [{"defect": "Ar on one of Si's sites, near Si on the Ti site", "the added resistivity in the dilute limit, in µΩ·cm per at.%, as a mean over directions": {"r²SCAN": 39.5, "PBEsol": 39.4, "RPBE": 40.1, "LAK": 39.2}, "the methods' range, as % of their mean": 2, "its energy less that of Ar bound to a vacancy on the Ti site, which has the same atoms, eV": {"r²SCAN": -0.24, "PBEsol": -0.24, "RPBE": -0.12}, "that resistivity along each axis, in r²SCAN": {"a": 38.0, "b": 39.1, "c": 41.3}, "that resistivity from the small cell, in r²SCAN": {"relaxed": 39.4}, "the relaxed defect, in r²SCAN": {"nearest atoms' distances from it, Å (and those of their sites in the perfect crystal)": ["1 Ti at 2.62 (2.63)", "2 Ti at 2.74 (2.71)", "1 Si at 2.82 (2.61)", "1 Si at 2.87 (2.57)", "1 Ti at 2.87 (2.85)", "1 Si at 2.94 (2.83)", "1 Si at 2.97 (2.83)", "1 Si at 2.98 (2.44)", "1 Si at 2.99 (0.10)", "1 Si at 3.19 (3.10)", "1 Si at 3.24 (3.20)", "1 Si at 3.24 (3.29)"], "largest move of a host atom, Å": 3.02, "distance from the site's middle, Å": 2.5, "its distance from the nearest site, which is Si's, Å": 0.1, "host atoms that moved over 1 Å": ["Si by 3.02 Å, to 0.60 Å from the nearest site, which is Ti's"], "swelling of the crystal at a fixed number of sites, Å³, from the stress": 13.9, "Bader charge, e": -0.21, "host atoms' median Bader charges, e": {"Ti": 1.25, "Si": -0.62}}, "search": {"starts": 3, "of which ended in this form": 1, "next lowest ends, in r²SCAN": [{"eV higher, in the large cell": 0.22, "nearest atoms": {"Ti": 1, "Si": 7}, "shortest distance, Å": 2.59}]}}], "where it sits": {"about": "Each place's energy over the lowest one's, in eV, with any host atom that it replaces returned to the crystal. Vibrations are left out, and this doesn't say how much dissolves. Those of the lower pairs that have a displaced host atom are left out of all this, and can be the lowest near a bound. The energies depend on the host's chemical potentials, and are given at the two outer bounds, where one of its own point defects costs nothing. A compound that forms a second phase first can stop an eV or more short of either. A functional is left out if those defects lack it, or if in it they would form by themselves. A place that is lowest at both bounds is lowest at any composition, and otherwise these don't settle it.", "at the bound that is rich in Ti": {"bound to a vacancy on the Ti site": {"r²SCAN": 4.22, "PBEsol": 4.23, "RPBE": 3.78}, "on the Si site": {"r²SCAN": 0.0, "PBEsol": 0.0, "RPBE": 0.0}}, "at the bound that is rich in Si": {"bound to a vacancy on the Ti site": {"r²SCAN": 0.0, "PBEsol": 0.0, "RPBE": 0.0}, "on the Si site": {"r²SCAN": 1.27, "PBEsol": 1.06, "RPBE": 1.27}}, "halfway between those": {"bound to a vacancy on the Ti site": {"r²SCAN": 1.47, "PBEsol": 1.59, "RPBE": 1.26}, "on the Si site": {"r²SCAN": 0.0, "PBEsol": 0.0, "RPBE": 0.0}}}, "series": ["The resistivity of Ar in place of an atom in conductors for wiring", "The resistivity of foreign atoms on the Ti site of TiSi2", "The resistivity of foreign atoms on the Si site of TiSi2", "The resistivity of Ar paired with a vacancy or a displaced atom in conductors for wiring"], "structures, in r²SCAN": {"crystal": {"primitive vectors, Å": [[2.3894, 4.1146, 0.0], [-2.3894, 4.1146, 0.0], [2.3894, 0.0, 4.2614]], "atoms, Å": ["Ti 1.1947 6.172 2.1307", "Ti 0 4.1146 0", "Si 1.1947 0.7206 2.1307", "Si 1.1947 3.394 2.1307", "Si 0 1.3367 0", "Si 0 6.8926 0"], "supercell, in primitive vectors": [[2, 0, 2], [-4, 2, 2], [2, -4, -2]]}, "Ar bound to a vacancy on the Ti site": {"place in the crystal, Å": [1.195, 6.172, 2.131], "nearest atoms, from there": ["Ar 0.819 0.415 -0.189", "Si -1.118 -0.655 2.082", "Si -1.25 0.66 -2.192", "Si -2.353 -1.324 -0.02", "Si 1.05 0.723 2.417", "Si -2.376 1.37 0.01", "Si 0 -2.803 0.022", "Si 1.166 -1.035 -2.404", "Si -0.084 3.108 0.007", "Si 2.659 -1.653 0.149", "Ti 1.172 2.086 -2.139", "Ti -1.18 -2.087 -2.168", "Ti -1.206 2.108 2.177", "Ti 1.2 -2.102 2.188", "Si 3.068 1.792 -0.365", "Si 1.208 3.253 2.109", "Si -1.244 3.341 -2.138", "Si -1.198 -3.381 2.126", "Si 3.558 -0.654 2.162", "Si -3.575 0.727 2.13", "Si 1.193 -3.481 -2.08", "Si -3.584 -0.729 -2.146", "Si 3.641 0.561 -2.256", "Si -0.02 1.303 -4.269", "Si -0.019 -1.329 4.277", "Si -0.08 -1.337 -4.391", "Si -0.067 1.376 4.383"]}, "Ar on the Si site": {"place in the crystal, Å": [1.195, 0.721, 2.131], "nearest atoms, from there": ["Ar 0 0.087 0", "Ti -1.204 -0.718 2.138", "Ti 1.204 -0.718 -2.138", "Ti 2.405 1.356 0.016", "Ti -2.405 1.356 -0.016", "Ti 0 -2.828 0", "Si 0 2.887 0", "Si -1.452 0.738 -2.386", "Si 1.452 0.738 2.386", "Si 2.474 -1.529 -0.029", "Si -2.474 -1.529 0.029", "Si -1.185 -2.056 -2.139", "Si 1.185 -2.056 2.139", "Si -1.209 2.098 2.142", "Si 1.209 2.098 -2.142", "Ti -1.206 3.387 -2.129", "Ti 1.206 3.387 2.129", "Si -3.593 0.618 2.119", "Si 3.593 0.618 -2.119", "Ti 3.587 -0.713 2.136", "Ti -3.587 -0.713 -2.136", "Si -1.198 -3.521 2.136", "Si 1.198 -3.521 -2.136", "Ti -0.009 1.342 4.282", "Ti 0.009 1.342 -4.282", "Si 0.002 -1.437 4.267", "Si -0.002 -1.437 -4.267"]}, "Ar on one of Si's sites, near Si on the Ti site": {"place of the site that lost its atom, Å": [1.195, 6.172, 2.131], "nearest atoms, from there": ["Si 0.213 -0.51 0.241", "Ar -1.193 0.787 -2.056", "Si 1.31 -0.816 -2.073", "Si 1.21 0.786 2.153", "Si -1.244 -0.772 2.184", "Si 2.462 1.426 -0.059", "Si -2.496 -1.416 -0.014", "Si 0.008 2.916 -0.011", "Si 2.591 -1.491 0.09", "Si 0.009 -3.04 0.024", "Ti -1.166 -2.087 -2.086", "Ti 1.183 -2.074 2.114", "Ti -1.173 2.061 2.14", "Si -2.813 1.619 0.302", "Ti 1.206 2.11 -2.174", "Si 1.21 3.385 2.12", "Si 1.218 -3.397 -2.125", "Si -1.211 -3.419 2.16", "Si 3.615 0.724 -2.148", "Si 3.622 -0.708 2.174", "Si -3.681 -0.777 -2.175", "Si -3.672 0.616 2.254", "Si -1.216 3.609 -2.154", "Si -0.011 -1.288 -4.25", "Si 0.001 1.306 4.279", "Si 0.01 -1.332 4.275", "Ti 3.571 2.037 2.116", "Ti -3.609 2.086 -2.123", "Si 0.196 1.417 -4.49", "Ti -2.384 0.024 -4.258", "Si -2.406 2.816 -4.279"]}}, "run_times": ["r²SCAN relaxation of the perfect crystal in our DFT code (6 atoms): 26 s on 8 vCPUs (AMD EPYC).", "r²SCAN relaxations from several starts, without symmetry, in our DFT code, 3 runs (96 atoms): 322 to 2,340 s each on 16 vCPUs (AMD EPYC, Intel Xeon, Intel Xeon 6975P-C).", "r²SCAN search for lower electronic states in our DFT code, 3 runs (96 atoms): 372 to 872 s each on 16 vCPUs (AMD EPYC, Intel Xeon).", "PBEsol stresses of the perfect crystal, for its volume, in our DFT code (6 atoms): 46 s on 8 vCPUs (AMD EPYC).", "PBEsol search for lower electronic states in our DFT code, 3 runs (96 atoms): 268 to 319 s each on 16 vCPUs (Intel Xeon, Intel Xeon 6975P-C).", "RPBE stresses of the perfect crystal, for its volume, in our DFT code (6 atoms): 32 s on 8 vCPUs (AMD EPYC).", "RPBE search for lower electronic states in our DFT code, 3 runs (96 atoms): 206 to 340 s each on 16 vCPUs (AMD EPYC, AMD EPYC 9R45, Intel Xeon 6975P-C).", "r²SCAN relaxation in our DFT code, 3 runs (192 atoms): 453 to 651 s each on 16 vCPUs (AMD EPYC, Intel Xeon, Intel Xeon Platinum 8488C).", "r²SCAN residual resistivity in our DFT code, 8 runs (96 to 192 atoms): 195 to 827 s each on 16 vCPUs (AMD EPYC, Intel Xeon, Intel Xeon 6975P-C).", "PBEsol residual resistivity in our DFT code, 3 runs (192 atoms): 311 to 574 s each on 16 vCPUs (AMD EPYC, Intel Xeon, Intel Xeon 6975P-C).", "RPBE residual resistivity in our DFT code, 3 runs (192 atoms): 341 to 1,139 s each on 16 vCPUs (AMD EPYC, AMD EPYC 9755, Intel Xeon Platinum 8259CL).", "LAK stresses of the perfect crystal, for its volume, in our DFT code (6 atoms): 49 s on 8 vCPUs (AMD EPYC).", "LAK residual resistivity in our DFT code, 3 runs (192 atoms): 317 to 1,101 s each on 16 vCPUs (AMD EPYC, AMD EPYC 9755, Intel Xeon).", "r²SCAN single point on the perfect supercell in our DFT code, 2 runs (96 to 192 atoms): 23 to 41 s each on 16 vCPUs (AMD EPYC).", "PBEsol single point on the perfect supercell in our DFT code (192 atoms): 27 s on 16 vCPUs (AMD EPYC).", "RPBE single point on the perfect supercell in our DFT code (192 atoms): 26 s on 16 vCPUs (AMD EPYC).", "r²SCAN stresses of the perfect crystal, for its volume, in our DFT code (6 atoms): 47 s on 8 vCPUs (AMD EPYC)."]}